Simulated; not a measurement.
{"what": "Modifying a surface, as before an etch: O replaced by S, on bare rutile TiO₂(110)", "coverage": "4 exchanges in the cell, which is 3.5 per nm², or 2/3 for each (1×1) cell of the unreconstructed face", "series": "The coverage changes, through 1, 2, 3, 4, 6 and 9 in the cell.", "method": "Plane-wave PAW DFT in our DFT code, with a smooth cutoff centred on 570 eV, a Γ-centred 2×2 mesh, a dipole correction, and Gaussian smearing of 0.02 eV, extrapolated to zero. Slabs and gases were relaxed in r²SCAN+rVV10. RPBE, rev-vdW-DF2 and HSE06 are single points on the r²SCAN+rVV10 structures and lattice, and of those only rev-vdW-DF2 has dispersion. The cell keeps the untreated lattice, so a modified layer can be strained. Energies have no zero-point, thermal or spin–orbit terms, and none is a barrier. Each slab's energy had a search for lower electronic states, spin-polarised ones included (a lighter one in HSE06). Each gas is the lowest of a few shapes, in each functional's own lowest spin, which needn't be the measured ground state.", "starting_surface": "Ti₃₆H₁₂O₇₈, over 114.8 Å². The slab was cut from the bulk crystal, with 3 trilayers, of which the lowest is held. Its back has split water, which stands in for the crystal below. Binding on this face swings with the number of layers. On the bare slab, split water is bound about 0.1 eV (8%) more strongly than the mean for six and seven layers, and NH₃ within 2% of it. The slab's highest filled level lies in its lower half, about 0.3 eV inside the upper half's gap.", "search": "Basin hopping with short anneals, on the learned potentials PET-MAD-XS and PET-MAD-S (1.6), which have no spin, tried 5,609 structures, with the added atoms on the surface, in its bonds and beneath it. The surface's own atoms could move, but none was added or lost beyond the exchange, which fixes only the net composition. A structure didn't count if a molecule had come off, if two like added atoms had bonded, if one lay among the held atoms, or if it stood over 6 Å above the starting top. DFT calculated 16 of them and relaxed 14, with PET-MAD-S choosing the optimiser's steps. The lowest in this cell needn't be the real surface's form, nor one that it can reach.", "known_errors": "This surface's values haven't been checked against measurements. On elemental metals, r²SCAN+rVV10 overbound 14 measured adatoms by a mean 12% of their bonds (0.41 eV), and RPBE erred by 5%. Against nine measured enthalpies of reactions among main-group gases, the bare electronic energies were off by a mean 2% (0.16 eV) in r²SCAN+rVV10, 8% in RPBE, 5% in rev-vdW-DF2 and 2% in HSE06. Against four of tungsten's fluorides, which also lack spin–orbit coupling, r²SCAN+rVV10 overbound by a mean 7% (0.9 eV). Removal energies haven't been checked against measurements, and aren't etch rates. They can jump by several eV between coverages, with how well the hole heals. Of about 1,600 whose remaining atoms another calculation also reached, a fifth were over 10% lower with the rest in its lowest known form. RPBE's removal energies can be far below the others'. In one test each on Si, TiN and HfO₂, relaxing the slabs in RPBE at its own volume raised them by 1, 5 and 19% (up to 0.65 eV), which closed under a fifth of that difference. A second search, twice as hard and from another seed, ended over 0.05 eV a cell above or below the first in 3 of 78 plain overlayers, and in 33 of 76 rebuilt layers. Those 33 differed by a median 3% of the mean reaction energy (0.04 eV), and four by over 10%. On the same structures and one k-point, VASP differed from our DFT code by a mean 0.7% in both 173 reaction energies (0.01 eV) and 100 removal energies (0.03 eV).", "lowest_structure_in_r²SCAN+rVV10": "The added atoms lie on the surface, and break none of its back bonds.", "reaction_energies_eV (negative is downhill)": [{"reaction": "O(surface) + H₂S(g) → S(surface) + H₂O(g)", "mean_from_the_starting_surface": {"r²SCAN+rVV10": 0.61, "RPBE": 0.79, "rev-vdW-DF2": 0.58, "HSE06": 0.63}, "methods_on_its_sign": "they agree", "mean_from_3_to_4_in_the_cell": {"r²SCAN+rVV10": 0.51, "RPBE": 0.66, "rev-vdW-DF2": 0.49, "HSE06": 0.48}}, {"reaction": "O(surface) + 1/2 S₂(g) → S(surface) + 1/2 O₂(g)", "mean_from_the_starting_surface": {"r²SCAN+rVV10": 2.27, "RPBE": 2.39, "rev-vdW-DF2": 2.23, "HSE06": 2.3}, "methods_on_its_sign": "they agree"}], "the_modified_layer": {"about": "All in r²SCAN+rVV10, as means over each group. For the surface's own atoms, two numbers are the values before and after the modification. Bonds are judged by distance. A back bond joins two of the starting surface's atoms, other than H and terminal groups, and counts as broken once it's 25% longer or another atom has gone into it. ICOHP (more negative for a stronger covalent bond, and not a bond energy) and the bond order ICOBI come from our DFT code's own, still provisional projection, and compare only between bonds of the same elements. Bader's charges are left out where their basins are in doubt. Löwdin's depend on the projection, and show only trends.", "added_atoms": [{"atoms": "4 S, bonded to 3 Ti", "height_over_those_Å": 1.41, "Bader_charge_e": -0.93, "Löwdin_charge_e": -0.43, "S–Ti": {"length_Å": 2.445, "range_Å": [2.36, 2.64], "ICOHP_eV": -3.13, "ICOBI": 0.66}}], "lowest_and_highest_added_atom_over_the_starting_top_Å": [-0.16, 0.34], "mean_distance_to_the_nearest_like_added_atom_Å": {"S": 3.27}, "the_surface's_atoms": [{"atoms": "5 Ti, bonded to 1 S of the added atoms", "rise_Å": -0.04, "Bader_charge_e": [2.33, 2.25], "change_of_Löwdin_charge_e": -0.1, "back_bonds_an_atom": {"before": 5.6, "kept": 4.6, "lost_in_the_exchange": 1.0}, "kept_back_bonds": {"to": "O", "length_Å": [1.965, 1.934], "ICOHP_eV": [-4.25, -4.52], "ICOBI": [0.636, 0.679]}}, {"atoms": "2 Ti, bonded to 2 S of the added atoms", "rise_Å": 0.18, "Bader_charge_e": [2.33, 2.16], "change_of_Löwdin_charge_e": -0.22, "back_bonds_an_atom": {"before": 5.0, "kept": 4.0, "lost_in_the_exchange": 1.0}, "kept_back_bonds": {"to": "O", "length_Å": [1.904, 1.973], "ICOHP_eV": [-4.81, -3.88], "ICOBI": [0.744, 0.568]}}, {"atoms": "1 Ti, bonded to 3 S of the added atoms", "rise_Å": -0.36, "Bader_charge_e": [2.34, 2.13], "change_of_Löwdin_charge_e": -0.25, "back_bonds_an_atom": {"before": 6.0, "kept": 3.0, "lost_in_the_exchange": 3.0}, "kept_back_bonds": {"to": "O", "length_Å": [2.071, 1.894], "ICOHP_eV": [-3.11, -4.81], "ICOBI": [0.423, 0.731]}}], "broken_back_bonds_in_the_cell": 0}, "levels_eV": {"about": "The edges are the highest filled and lowest empty levels on the mesh, from the vacuum over the top face. The whole slab's are often states of its untreated back, so the upper half's take only levels with a third or more of their weight above about the starting slab's middle, and can jump by 1 eV or more as a level crosses that share. They are a thin slab's, which may be surface states, and aren't the bulk's ionisation energy or electron affinity.", "edges": {"r²SCAN+rVV10": {"before": {"whole_slab": [-7.53, -5.29], "upper_half": [-7.93, -5.29]}, "after": {"whole_slab": [-6.92, -5.63], "upper_half": [-6.92, -5.53]}}, "HSE06": {"before": {"whole_slab": [-8.27, -4.87], "upper_half": [-8.65, -4.87]}, "after": {"whole_slab": [-7.33, -5.22], "upper_half": [-7.33, -5.12]}}}, "rise_of_the_vacuum_level_over_the_held_atoms'_potential": {"r²SCAN+rVV10": 0.39, "RPBE": 0.41, "rev-vdW-DF2": 0.32, "HSE06": 0.39}}, "other_structures": {"others_that_r²SCAN+rVV10_relaxed_to_within_0.01_to_0.2_eV_a_cell": 2, "some_with_other_sites_or_bonds (which needn't be the next lowest)": [{"r²SCAN+rVV10_energy_above_this_one_eV_a_cell": 0.4, "added_atoms": "2 S bonded to 2 Ti; 2 S bonded to 3 Ti. Broken bonds of the surface's own: 0."}, {"r²SCAN+rVV10_energy_above_this_one_eV_a_cell": 0.68, "added_atoms": "2 S bonded to 2 Ti; 1 S bonded to 1 Ti; 1 S bonded to 3 Ti. Broken bonds of the surface's own: 1."}]}, "structure": {"about": "Relaxed in r²SCAN+rVV10, in Cartesian Å, and without its 84 deepest atoms.", "cell": [[10.972, 0.0, 0.0], [3.312, 10.46, 0.0], [0.0, 0.0, 30.0]], "added": ["S 5.84 7.15 12.42", "S 3.34 5.32 12.42", "S 6.45 3.69 12.03", "S 2.85 8.60 11.92"], "others": ["O 6.71 0.83 12.08", "O 9.09 2.58 12.08", "O 7.59 9.71 12.06", "O 11.33 4.42 12.06", "O 4.22 1.78 11.05", "O 8.94 5.24 11.05", "Ti 7.89 1.72 11.00", "Ti 5.45 0.19 10.99", "Ti 10.09 3.59 10.99", "O 5.19 10.35 10.98", "O 11.45 6.90 10.98", "Ti 6.51 8.88 10.92", "Ti 12.45 5.20 10.92", "O 9.95 8.89 10.90", "O 11.41 1.92 10.90", "Ti 4.43 3.78 10.83", "Ti 6.97 5.64 10.82", "O 9.02 0.17 10.78", "Ti 4.09 6.91 10.66", "Ti 10.96 0.16 10.65", "Ti 11.76 8.78 10.65", "Ti 2.39 1.72 10.55", "Ti 9.55 6.96 10.55", "O 7.76 7.39 10.52", "O 2.53 3.56 10.52", "O 5.20 5.40 10.19", "O 6.60 1.03 9.55", "O 8.94 2.74 9.55", "O 5.13 8.00 9.55", "O 2.74 6.25 9.55", "O 7.57 9.77 9.50", "O 11.29 4.45 9.50", "O 7.25 5.24 8.85", "O 4.73 3.40 8.85", "O 3.34 10.42 8.84", "O 11.95 8.69 8.84", "O 9.65 6.90 8.76", "O 2.43 1.61 8.76"]}, "run_times": ["r²SCAN+rVV10 relaxation of the starting surface in our DFT code, with other functionals' single points (126 atoms): 2,396 s on 16 vCPUs (Intel Xeon).", "r²SCAN+rVV10 relaxations of a gas in our DFT code, with other functionals' single points, 4 runs (2 to 3 atoms): 143 to 800 s each on 8 vCPUs (AMD EPYC).", "relaxations with the treatment undone, on the learned potential PET-MAD-S (1.6): 301 s on 16 vCPUs (Intel Xeon Platinum 8259CL).", "HSE06 single points in our DFT code, from r²SCAN+rVV10's states (126 atoms): 1,237 s on 32 vCPUs (Intel Xeon).", "basin hopping on the learned potentials PET-MAD-XS and PET-MAD-S (1.6), 2 runs (126 atoms): 1,325 to 1,639 s each on 16 vCPUs (AMD EPYC).", "r²SCAN+rVV10 relaxations of a coverage's candidates in our DFT code, with other functionals' single points (126 atoms): 3,464 s on 16 vCPUs (AMD EPYC).", "HSE06 single points in our DFT code, from r²SCAN+rVV10's states (126 atoms): 55 s on one H100."]}